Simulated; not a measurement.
{"formula": "LiLaSbH", "space_group": "P4/nmm", "property": "Mössbauer parameters", "of": {"nucleus": "121Sb"}, "method": {"name": "r²SCAN", "program": "dft", "known_error": "In our tests its isomer shifts missed 16 measured ones by 0.5 mm/s on average, and its quadrupole couplings missed 83 measured ones of various elements, three of them Sb's, by 10% in the median."}, "notes": ["The parameters are for atoms at rest. Velocities are for the γ ray of 37.13 keV. The coupling is eQVzz, for the ground level's tabulated quadrupole moment Q of −543 mb (Stone, IAEA, INDC(NDS)-0833, 2021).", "The isomer shift is against InSb, from the density at the nucleus by a straight line that is fitted to the measured shifts of 16 sites. In our tests that line put InSb itself at +0.47 mm/s, and not at zero. How well it ranks similar crystals hasn't been tested.", "Spin–orbit coupling is left out, which can move the gradients at and beside Sb. In our tests it moved some heavy elements' by next to nothing, and Bi's in Bi₂Se₃ by over half."], "caution": "The crystal's structure or ground state is in some doubt; see the notes after the results.", "structure": {"origin_choice": 2, "cell": {"a": 4.385, "c": 8.389}, "sites": [["Li", "2a", 0.75, 0.25, 0], ["La", "2c", 0.25, 0.25, 0.3627], ["Sb", "2c", 0.25, 0.25, 0.7909], ["H", "2b", 0.75, 0.25, 0.5]], "relaxed_in": "r²SCAN", "starting_structure": "a calculated one from the Alexandria database"}, "values": {"sites": {"Sb": {"isomer_shift_mm_per_s": 1.52, "quadrupole_coupling_mm_per_s": -2.54, "Vzz_1e21_V_per_m2": 5.79, "asymmetry": 0, "Vzz_axis": "along c"}}}, "ground_state": {"method": "r²SCAN", "program": "dft", "energy_above_hull_meV_per_atom": 21, "magnetic_order": "none"}, "notes_on_the_results": {"notes": ["By Löwdin's projections, Sb's valence shell holds 1.57 s and 4.20 p electrons, of which the p orbital along the axis of Vzz holds 1.39 electrons, and the two across it 1.41 each on average. These counts move charge from anions to cations, so they compare only between sites with like neighbours, and to about 0.03 electron. In our tests an imbalance of under 0.2 electron followed the gradient poorly. In a few test crystals an s electron was worth about −19 mm/s of shift, and a p electron +1.", "The remaining notes are on the crystal's structure and ground state.", "The crystal lies 21 meV per atom above another structure of this formula, one from our own calculations in space group P-6m2.", "In r²SCAN, a gap as narrow as this crystal's is often half the real one, or less."]}, "run_times": {"this_property": ["r²SCAN single point with electric field gradients (8 atoms, 216 k-points): 10 s on 4 vCPUs (Intel Xeon).", "r²SCAN single point (8 atoms, 216 k-points): 11 s on 4 vCPUs (Intel Xeon).", "Together these used 84 vCPU-seconds."]}}